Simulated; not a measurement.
{"formula": "Li2HfO3", "space_group": "C2/c", "property": "point defect", "of": {"defect": "Hf vacancy"}, "method": {"name": "r²SCAN supercell at one k-point, searched from several starting structures in PBEsol, corrected for its size, and set against HSE06's band edges", "program": "VASP 6.6.1, with our DFT code for the band edges and the permittivity, and pydefect 0.10.1 for the correction", "known_error": "This sort of defect wasn't checked systematically, but donors' levels deeper than 0.1 eV were 0.4 eV from measured ones on average, and anion vacancies' 0.6 eV, and localised holes were up to 0.8 eV too deep; formation energies were 0.5 eV off for Schottky and Frenkel pairs, nearly all in halides, and a like calculation of neutral oxygen vacancies was 0.8 eV off."}, "notes": ["Charges from +4 to −4 were calculated, in a supercell of 96 atoms whose images lie 10.7 Å apart. There, at one mean-value k-point, away from Γ, VASP relaxed 76 defect structures with PBEsol, and then, with r²SCAN, the best at each charge that the defect held. A relaxation stops, often at its first step in the second functional, once it is predicted to gain under 4 meV more in the first or 8 meV in the second, and that gain is counted. One that runs out of steps may have up to 50 meV left. The size correction (after Kumagai and Oba) uses a static permittivity of 19 to 47 by axis.", "At a charge of −2 or above, the vacancy's holes can bond the anions around it in many ways. So further starting structures brought those anions together, or moved one towards the empty site. The most promising new structures, if any, were also relaxed in r²SCAN, and count where it finds them clearly lower. A still lower one isn't ruled out.", "The remaining notes are on the crystal's structure and ground state.", "The gap in r²SCAN is typically 20 to 30% too narrow, by our tests."], "caution": "Some of these results are doubtful; see the notes after them.", "values": {"host_band_gap_eV": 6.02, "stable_charges": null, "transition_levels": [{"charges": "+4/+3", "above_valence_band_eV": 0.8, "below_conduction_band_eV": 5.22}, {"charges": "+3/+2", "above_valence_band_eV": null, "below_conduction_band_eV": null}, {"charges": "+2/+1", "above_valence_band_eV": null, "below_conduction_band_eV": null}, {"charges": "+1/0", "above_valence_band_eV": 1.08, "below_conduction_band_eV": 4.94}, {"charges": "0/-3", "above_valence_band_eV": null, "below_conduction_band_eV": null}, {"charges": "-3/-4", "above_valence_band_eV": 2.32, "below_conduction_band_eV": 3.7, "kind": "hole localised at the defect"}], "formation_energy_with_fermi_level_at_valence_band_top_eV": {"+4": 2.71, "+3": 3.5, "+2": null, "+1": 5.46, "0": 6.54, "-1": 8.14, "-2": 9.96, "-3": 11.08, "-4": 13.4}, "formation_energy_with_fermi_level_in_mid_gap_eV": 1.36, "growth_for_these_energies": {"favours_the_defect": "most", "chemical_potentials_from_elements_at_0_K_eV": {"Hf": -9.62}, "in_equilibrium_with": ["O₂ gas at 1000 K and 1 bar", "solid Li₆Hf₂O₇ from the Materials Project"]}, "opposite_growth": {"chemical_potentials_from_elements_at_0_K_eV": {"Hf": -0.03}, "in_equilibrium_with": ["solid Li₆Hf₂O₇ from the Materials Project", "solid Hf₆O (structure by analogy)"], "adds_to_formation_energy_eV": 9.6}, "unpaired_electrons": {"+4": 2, "+3": 1, "+2": 0, "+1": 1, "0": 0, "-3": 1, "-4": 0}, "capture_of_a_carrier": {"charge_before": -3, "captures": "electron", "zero_phonon_line_eV": 3.7, "relaxation_energy_eV": 1.69, "mean_phonon_energy_meV": 54, "huang_rhys_factor": 31.0, "classical_barrier_to_nonradiative_capture_eV": 0.6, "emission_peak_if_radiative_eV": 2.01, "emission_width_at_300_K_eV": 0.81}}, "structure": {"cell": {"a": 5.363, "b": 8.967, "c": 5.359, "beta": 112.29}, "sites": [["Li", "4e", 0, 0.2407, 0.25], ["Li", "4e", 0, 0.9249, 0.25], ["Hf", "4e", 0, 0.5913, 0.25], ["O", "4c", 0.25, 0.25, 0], ["O", "8f", 0.2298, 0.4243, 0.5135]], "relaxed_in": "r²SCAN", "starting_structure": "a calculated one from the Materials Cloud three-dimensional crystals database, as copied in the data set Massive Atomic Diversity"}, "ground_state": {"method": "r²SCAN", "program": "our DFT code", "energy_above_hull_meV_per_atom": 0, "magnetic_order": "none"}, "notes_on_the_results": {"notes": ["Aligned by the mean electrostatic potential, HSE06's valence-band top lies 0.75 eV below r²SCAN's, and its conduction-band bottom 0.30 eV above r²SCAN's, whose gap is 4.97 eV with the supercell's settings. These values leave out spin–orbit coupling, which narrows the ground state's gap by 0.02 eV. Unless it is said below, a deep level stays put while those edges move, so its depth changes by that edge's shift.", "The level (0/−3) isn't settled, since if the localised hole comes out too deep, it comes out too near the valence band. The crossing (0/−4) doesn't depend on that, and lies 1.71 eV above the valence-band top. At the level (−3/−4) the hole is localised on a single O (one with 1 Hf and 4 Li neighbours). Its energy is taken from the orbital that it empties, in the distorted cell with that orbital filled, since r²SCAN would spread it out, and moves with the valence-band top from r²SCAN to HSE06.", "At a charge of −4, its 6 nearest O (at first 2.06 to 2.11 Å away) move about 0.2 Å outwards. At a charge of 0, one O atom nearby moves 1.7 Å towards the site, and then has 2 O at 1.49 Å. At a charge of +1, with one unpaired electron and 69% of the atoms' spin on three O, one O atom nearby moves 1.7 Å towards the site, and then has 2 O at 1.36 to 1.40 Å. At a charge of +3, with one unpaired electron and 73% of the atoms' spin on two O, one O atom nearby moves 1.8 Å, and then has 1 O at 1.38 Å, while one other O atom moves 1.6 Å, and 5 atoms have between them formed 3 O–O bonds of 1.38 to 1.46 Å. At a charge of +4, with two unpaired electrons and 79% of the atoms' spin on four O, one O atom nearby moves 1.6 Å towards the site, and then has 2 O at 1.40 Å, while one other O atom moves 1.6 Å, and 5 atoms have between them formed 3 O–O bonds of 1.36 to 1.41 Å. At a charge of −3 the defect has the localised hole. 81% of its orbital is on one O. The O's 4 bonds to Li, of 1.91 to 2.02 Å, lengthen by between 0.05 and 0.63 Å, and its bond to Hf, of 1.96 Å, lengthens by 0.19 Å. The O moves 0.27 Å relative to those neighbours.", "At a charge of +2 it or the atoms near it can rearrange, but the best such structure that was found misses being stable by 0.38 eV where it comes nearest: one O atom nearby moves 2.4 Å, into the empty site, and then has 2 O at 1.38 Å.", "At a charge of −3 the defect can capture an electron from the conduction-band bottom, which frees 3.70 eV. The atoms then move, by 3.1 amu^½ Å in mass-weighted distance, and give 1.69 eV to phonons, so the emission peaks at 2.01 eV. Of that relaxation, 0.48 eV is the correction for the cell's size, mostly for the ions' polarisation beyond it. The motion and its forces are only those within the cell. By the forces that set off that motion, the phonons' mean energy is 54 meV, and so the Huang–Rhys factor is 31. That makes the band 0.71 eV wide at half its height in the cold, and 0.81 eV at 300 K. The two states' parabolas cross 0.60 eV up, which is the classical barrier to capture without light. Any error in HSE06's gap passes into these energies. Stiff modes rule the phonons' mean energy, so the Huang–Rhys factor is a lower bound. The electron is taken from its band's edge, though by this method it first traps itself in this crystal, by 0.32 eV, which would lower the zero-phonon line by as much. In our tests in GaN, this method's emission peaks were 0.15 to 0.9 eV too low.", "The closed shell at a charge of +2 came out unstable beside a stable open one, from whose structure it wasn't started. So a lower form or spin of it may have been missed, and its energy and levels aren't settled. With the Fermi level at the conduction-band bottom, Li on Hf's site and a distant vacancy of Li together cost 1.3 eV less, so there this vacancy may turn into such a pair. By this method a hole also traps itself in the perfect crystal, by 0.77 eV, so no more than the rest of its depth binds it to the defect.", "These numbers aren't settled, and are only for information. The charges that came out stable are +4, +3, +1, 0, −3 and −4. With the Fermi level at the valence-band top, the formation energy came out at 4.86 eV at a charge of +2. Counted from the valence-band top, the runs put the level (+3/+1) at 0.98 eV and the level (0/−3) at 1.51 eV.", "O₂ is taken as no richer than at 1000 K and 1 bar, and all else is at 0 K. With the Fermi level less than 2.67 eV below the conduction-band bottom its energy is below zero, so it would form until it had pushed the Fermi level back.", "The size correction reaches 2.2 eV, so the energy at a charge of −4 is less sure. By this method, the last hole at a charge of +4 is bound hardly more deeply, if at all, than one that traps itself in the perfect crystal, which gains 0.77 eV with its self-interaction avoided. So it may belong or pass to the host, and that charge may not be stable. Each charge's spin was chosen at a k-point that splits degenerate levels, and in PBEsol unless another came close there, so a higher one may be the true one. Only the nearest neighbours are listed, so longer bonds may be left out. HSE06 often makes so wide a gap too narrow, by a few tenths of an eV or, in the widest, by over 2 eV, so levels may lie further from one edge or both than is given, and one just inside the true gap may be missed. The edges' error also passes into the formation energies of charged states, and of those with a shallow or localised carrier."]}, "run_times": {"this_property": ["Our DFT code, r²SCAN single point (12 atoms, 84 k-points): 6 s on 4 vCPUs (Intel Xeon 6975P-C).", "Our DFT code, HSE06 single point with band energies (12 atoms, 60 k-points, bands at 3 k-points): 42 s on 16 vCPUs (Intel Xeon).", "Our DFT code, r²SCAN single point with band energies (12 atoms, 180 k-points, bands at 4 k-points): 26 s on 4 vCPUs (Intel Xeon 6975P-C).", "Our DFT code, r²SCAN DFPT Γ-point phonons, permittivity and Born charges with their ground state (12 atoms, 84 k-points, further k-points of its own for the field's response): 33 s on 4 vCPUs (AMD EPYC 9R45).", "pydefect, finite-size charge corrections, 80 runs: 2 to 10 s each on 4 vCPUs, summing to 3.2 min.", "Its runs, timed or not, include those on the perfect crystal, and any on an element, but not those behind its hull of competing phases."]}}